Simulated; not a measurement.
{"formula": "K6Na15Tl18H", "space_group": "Pm-3", "property": "Bader charges", "method": {"name": "r²SCAN, with Bader's analysis of the density", "program": "our DFT code", "known_error": "In our tests on over 100 crystals, our DFT code's and VASP's mean charges of an element differed by 0.01 e in the median, and by about 0.3 e at most, in perchlorates, where our DFT code's match a calculation with all the electrons."}, "notes": ["Sites are numbered by element in the order of the structure's list, and are given only where an element's atoms differ by 0.05 e or more.", "A Bader charge is not an oxidation state: in a salt it's usually smaller, and in an alloy it also counts how the atoms share the space.", "Our own script averages the atoms' charges, and gives any maximum of the density on a bond between two like atoms of a non-metal or metalloid to those atoms.", "The values leave out spin–orbit coupling.", "The remaining notes are on the crystal's structure and ground state.", "With spin–orbit coupling a gap in r²SCAN is usually too narrow, so it needn't be nearer the real one than the gap without."], "caution": "The crystal's structure or ground state is in some doubt; see the notes after the results.", "structure": {"cell": {"a": 10.663}, "sites": [["K", "6f", 0.1855, 0, 0.5], ["Na", "1a", 0, 0, 0], ["Na", "6g", 0.3273, 0.5, 0], ["Na", "8i", 0.2796, 0.2796, 0.2796], ["Tl", "6h", 0.2748, 0.5, 0.5], ["Tl", "12j", 0, 0.1552, 0.2533], ["H", "1b", 0.5, 0.5, 0.5]], "relaxed_in": "r²SCAN", "starting_structure": "a calculated one from the Materials Project"}, "values": {"mean_charges_e": {"K": 0.71, "Na": 0.75, "Tl": -0.85, "H": -0.31}, "charges_of_unlike_sites_e": {"Tl1": -0.9, "Tl2": -0.82}, "mean_basin_volumes_Å3": {"K": 25.5, "Na": 12.4, "Tl": 48.3, "H": 5.6}}, "ground_state": {"method": "r²SCAN", "program": "our DFT code", "energy_above_hull_meV_per_atom": 33, "magnetic_order": "none"}, "notes_on_the_results": {"notes": ["The remaining notes are on the crystal's structure and ground state.", "In r²SCAN, a gap as narrow as this crystal's is often half the real one, or less.", "Spin–orbit coupling takes the ground state's density of states at the Fermi level from 0.00 to 0.06 per eV per atom."]}, "run_times": {"this_property": ["Our DFT code, r²SCAN single point with Bader charges (40 atoms, 32 k-points): 22 s on 16 vCPUs (Intel Xeon)."]}}